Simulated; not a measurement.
{"formula": "LaIr2Ga2", "space_group": "I4/mmm", "property": "relaxed structure and formation energy", "method": {"name": "r²SCAN", "program": "our DFT code", "known_error": "On alloys and other crystals with few anions or none in our tests, it missed measured formation enthalpies by 0.05 eV per atom and volumes by 1.5% on average. Its competing phases and elements may have used any of our builds. Put on one zero, their energies agreed within 0.13 meV per atom in nine of ten, but about one magnetic run in fifty ended in another state."}, "notes": ["A learned potential took the relaxation's first steps, and DFT finished it. No distortion of lower symmetry was looked for, except any that an order of spins or orbitals brings, so the crystal may be unstable against one.", "The values with spin–orbit coupling rest on a further run, with no atom moved. All the others leave it out. In our tests on six compounds, our DFT code and VASP differed by 0.01 eV per atom on average in the coupling's effect on the formation energy.", "The hull is built from a list of measured and predicted phases of these elements, in the same method. Most of those were relaxed by a learned potential and then loosely by DFT, which in a few left the potential's cell as it was.", "In our tests the cohesive energies of 22 transition metals missed by 0.4 eV per atom on average, and a compound carries its elements' errors in proportion.", "The states at the Fermi level are averaged over about 0.1 eV.", "The formation energy is relative to double hcp La, fcc Ir and α-Ga."], "structure": {"cell": {"a": 4.305, "c": 10.161}, "sites": [["La", "2a", 0, 0, 0], ["Ir", "4d", 0, 0.5, 0.25], ["Ga", "4e", 0, 0, 0.3704]], "relaxed_in": "r²SCAN", "before_relaxation": {"source": "a calculated one from the Alexandria database", "space_group": "I4/mmm", "cell": {"a": 4.322, "c": 10.243}, "sites": [["La", "2a", 0, 0, 0], ["Ir", "4d", 0, 0.5, 0.25], ["Ga", "4e", 0, 0, 0.3722]]}}, "values": {"formation_energy_eV_per_atom": -0.819, "energy_above_hull_meV_per_atom": 0, "cohesive_energy_eV_per_atom": 5.59, "band_gap_eV": 0.0, "states_at_fermi_level_per_eV_per_atom": 0.41, "unenhanced_sommerfeld_coefficient_mJ_per_K2_per_mol_of_atoms": 0.97, "density_g_per_cm3": 11.69, "volume_Å3_per_atom": 18.83, "magnetic_order": "none", "formation_energy_with_spin_orbit_eV_per_atom": -0.804, "band_gap_with_spin_orbit_eV": 0.0, "states_at_fermi_level_with_spin_orbit_per_eV_per_atom": 0.41, "dimensions_of_bonding": 3, "is_polar": false, "nearest_neighbours_Å": {"Ir–Ga": 2.48, "La–Ga": 3.32}, "neighbours": {"La": "8 Ga at 3.32 Å and 8 Ir at 3.33 Å", "Ir": "4 Ga at 2.48 Å, 4 Ir at 3.04 Å and 4 La at 3.33 Å [distorted cuboctahedron]", "Ga": "4 Ir at 2.48 Å, 1 Ga at 2.63 Å and 4 La at 3.32 Å"}, "lowest_mixture_of_other_formulas": [{"formula": "La2Ir3Ga5", "space_group": "Ibam", "share_of_atoms": 0.571, "formation_energy_eV_per_atom": -0.831, "structure_is_from": "Alexandria"}, {"formula": "La2Ir5Ga2", "space_group": "R-3m", "share_of_atoms": 0.257, "formation_energy_eV_per_atom": -0.763, "structure_is_by_analogy": true}, {"formula": "LaIr3Ga2", "space_group": "P6/mmm", "share_of_atoms": 0.171, "formation_energy_eV_per_atom": -0.749, "structure_is_by_analogy": true}], "energy_above_that_mixture_meV_per_atom": -19}, "notes_on_the_results": {"notes": ["Another structure of this formula, one from OQMD in space group P4/nmm, lies 4 meV per atom below the crystal, which counts as a tie, and has nearly the same volume.", "The relaxed crystal is itself among the listed phases, one from OQMD.", "No lower state came from starting with parallel or opposed spins."]}, "run_times": {"relaxation_and_ground_state": ["The learned potential PET-MAD, first guess at the structure, which DFT may not use (5 atoms): 14 s on 4 vCPUs (AMD EPYC).", "Our DFT code, r²SCAN single point, 11 runs: from 5 s (5 atoms, 432 k-points, light settings) to 17 s (10 atoms, 216 k-points, spin-polarised, light settings) on 4 vCPUs, summing to 1.9 min.", "Our DFT code, r²SCAN single point (10 atoms, 256 k-points, spin-polarised, light settings): 6 s on 16 vCPUs (AMD EPYC).", "Our DFT code, r²SCAN relaxation (5 atoms, 400 k-points, 6 steps): 16 s on 4 vCPUs (AMD EPYC).", "Our DFT code, r²SCAN single point with band energies (5 atoms, 512 k-points, bands at 199 k-points): 18 s on 4 vCPUs (Intel Xeon).", "Our DFT code, r²SCAN single point with density of states (5 atoms, 243 k-points, 1,944-point k-mesh for the density of states): 13 s on 4 vCPUs (Intel Xeon).", "Our DFT code, r²SCAN+SOC single point with density of states (5 atoms, 243 k-points, 1,944-point k-mesh for the density of states): 14 s on 16 vCPUs (AMD EPYC).", "Together these used 17 vCPU-minutes."]}}